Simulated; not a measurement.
{"formula": "LiHg2GaS4", "space_group": "I-42m", "property": "spin–orbit splittings at the band edges", "method": {"name": "r²SCAN with spin–orbit coupling", "program": "dft", "known_error": "In our tests on 11 semiconductors with no atom heavier than tellurium, r²SCAN's split-off energies were typically 5% under the measured ones (in Carrier and Wei, arXiv:cond-mat/0403409), while its gaps are usually too narrow, and its spin splittings have had only one test against measurement (Sakano et al., arXiv:1205.3005)."}, "notes": ["The bands, and so the gap, were made self-consistent with spin–orbit coupling, with no atom moved.", "The remaining notes are on the crystal's structure and ground state.", "The gap in r²SCAN is typically 20 to 30% too narrow, by our tests."], "structure": {"cell": {"a": 5.767, "c": 11.035}, "sites": [["Li", "2a", 0, 0, 0], ["Hg", "4d", 0, 0.5, 0.25], ["Ga", "2b", 0, 0, 0.5], ["S", "8i", 0.2373, 0.2373, 0.3895]], "relaxed_in": "r²SCAN", "starting_structure": "a calculated one, made by putting other elements into a structure from the Materials Project or the Crystallography Open Database and relaxing it with the learned potential PET-OMat"}, "values": {"r²SCAN_gap_without_the_coupling_eV": 1.39, "r²SCAN_gap_with_the_coupling_eV": 1.37, "valence_top_at": "Γ", "conduction_bottom_at": "Γ", "valence_spin_splitting_meV": 8, "valence_spin_splitting_coefficient_α_eV_Å": 0.2, "conduction_spin_splitting_meV": 0, "conduction_spin_splitting_coefficient_α_eV_Å": 0.09}, "ground_state": {"method": "r²SCAN", "program": "dft", "energy_above_hull_meV_per_atom": 21, "magnetic_order": "none"}, "notes_on_the_results": {"notes": ["Without the coupling, the valence edge at Γ has three levels within 288 meV. With it, the second pair of levels there lies 11 meV lower than the first, and the third 305 meV lower. The closest fit to one threefold level has a split-off energy of 19 meV. That doesn't count as a value, since the fit misses one of the levels by 7.4 meV.", "Without the coupling, the conduction edge isn't a threefold level that lies clear of the other bands, so it gets no split-off energy.", "Spins at the valence edge: the band's two branches lie 8.1 meV apart. The edge lies 0.019 Å⁻¹ from Γ, where time reversal makes them meet, and under 1 meV higher than the band there. Near Γ they part by 2αk, with a linear coefficient α of 0.20 eV Å across [0 0 1] and next to nothing along it. The two branches carry next to no spin.", "Spins at the conduction edge: the band's two branches lie within 1 meV of each other. Near Γ they part by 2αk, with a linear coefficient α of 0.09 eV Å across [0 0 1] and next to nothing along it. The spins turn the opposite way to k as k goes round the point, in Dresselhaus's pattern. Their component along any one axis makes up at most 50% of their squared length, with each direction of k weighted by its splitting squared. Rashba's pattern makes up 0% of the spins' squared length, with the same weights."]}, "run_times": {"this_property": ["r²SCAN+SOC single point with band energies (8 atoms, 75 k-points, with a search for the band edges over many further k-points): 14 s on 16 vCPUs (AMD EPYC)."]}}